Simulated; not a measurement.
{"film": "amorphous In–Ga oxide (In:Ga = 3:1)", "defect": "one H in an oxygen vacancy", "method": "Plane-wave PAW DFT in VASP 6.6.1, with the potentials In_d, Ga_d_GW, Zn, O and H, at 450 eV, in a periodic amorphous cell of about 72 metal atoms, made self-consistent at the one k-point (¼, ¼, ¼). Each run begins with a rough one in PBEsol, which in a charged cell gives a BRMIX warning, as it starts from neutral atoms. Every run is a single point at a structure that r²SCAN relaxed in our DFT code, in a cell that a learned potential had quenched. A defect's structure is a minimum from a search about one site. It needn't be the lowest there, nor its charge the stable one. The cell has one defect for about 100 O, and a uniform background cancels any charge. Its O are matched to the perfect film's by the least movement, which also names any vacant site, and a distance from the defect is from the nearest of that site and its H. r²SCAN and LAK are meta-GGAs, and HSE06 is a screened hybrid. A quadrupole coupling, as NMR sees it, is C_Q = eQV_zz/h, where V_zz is the largest principal value in size of the electric field gradient at the nucleus, with the atoms at rest and no spin. η is that tensor's asymmetry, from 0 to 1, and near 1 the sign of C_Q means little. Q is 2.85783 for ²H, −25.58 for ¹⁷O, 772 for ¹¹⁵In, 107 for ⁷¹Ga and 122 for ⁶⁷Zn, in mb (Pyykkö, Mol. Phys. 116, 1328, 2018), the last good to 8%. The cores are frozen, so their polarisation is left out. The atoms described are any H, any hydroxyl's O, the nearest metal to any H on metal and, where electrons are trapped, the nearby metal or pair of metals whose spheres gain most s electrons in r²SCAN. Beside an H, those must also match the metals that hold the electrons in our DFT code. If that leaves no O or no metal, the most changed one is added, which is that within 4 Å whose 1s level the defect moves most, up or down. In, Ga and Zn count as bonded to O within 2.65, 2.35 and 2.5 Å, and to H within 2.45, 2.2 and 2.25, and H to O within 1.3.", "film's_making": "The film is modelled by 8 cubic, periodic and stoichiometric cells of 180 atoms, with no surface and no hydrogen of their own. A learned potential cooled each from a melt, at 10 K/ps from 1,900 to 700 K, at no pressure. r²SCAN relaxed the cells to zero pressure, though a cube keeps a shear stress of about 1 GPa, and aged them: it put a vacancy (neutral, and +2) or a proton at each O, or a hydride beside each metal atom, relaxed, undid that and relaxed again, and kept any form that was over 0.04 eV lower with no O–O or metal–metal bond. A wider search can still find lower ones. A sputtered or ALD film isn't made so, and its structure may differ.", "known_errors": "Against PySCF's r²SCAN with all electrons in 11 small molecules, the gradients at In, Ga and Zn were on average 10 to 12% too small with the usual potentials, and 2 to 4% with semicore ones, which free the next s and p shells. With either they were about 4% too small at O, and 3% too large at H. In four cells of amorphous InGaZnO₄, semicore potentials raised In's by 10%, Ga's by 9% and Zn's by 4%. No value here is corrected for that. In five defects' cells with the usual potentials, a cutoff of 600 eV or four k-points moved an element's in r²SCAN by under 1% on average. No larger cell was tried, and no second code has repeated a film.", "lab_check": "Against seven measured couplings of Zn, Ga and O in crystalline oxides and hydroxides, r²SCAN's median miss was 20%, which misses our bar of 15%, LAK's 20% and HSE06's 18%. r²SCAN's were 20 to 26% too small at three Ga, 43% at the one Zn, and up to 17% too large at three O. With semicore potentials, which we tried afterwards, its median miss was 18%. We found none at In or H, or in a film.", "series": "Quadrupole couplings: single H atoms in oxygen vacancies in amorphous In–Ga oxide (In:Ga = 3:1)", "cell": {"name": "cell 3, site 144", "atoms_with_no_defect": "In54 Ga18 O108", "side_Å": 13.35, "film's_density_g/cm³": 6.51}, "charge": "+1", "hydrogen_is": "H on metal", "metals_about_the_vacant_site_in_the_perfect_film": "In2Ga", "atoms_within_4_Å_of_the_defect_or_described_below,_by_their_numbers_in_this_cell,_xyz_in_Å": "the vacant site: -0.24 -0.04 -0.23; H 179: 0.00 0.00 0.00; Ga 60: 1.47 -0.54 0.17; In 40: -1.38 0.74 1.92; O 112: -2.55 -0.81 -0.99; O 75: -1.96 1.85 0.25; In 3: -1.31 -0.55 -2.58; O 131: 1.50 -2.22 1.10; O 88: 2.61 0.42 1.26; Ga 71: -0.94 2.71 -1.01; O 165: 2.43 -1.03 -1.34; O 93: -1.07 1.68 -2.55; O 86: 0.14 0.17 3.15; O 162: -2.93 -0.59 1.71; O 160: 0.86 3.16 -0.83; O 74: -0.27 -3.37 -0.89; O 140: 0.41 -1.20 -3.45; In 37: -3.77 0.79 -0.55; In 23: 1.30 -2.75 -2.15; In 50: -3.27 -2.17 0.40; Ga 59: 0.26 -3.66 0.87; In 22: 2.00 -1.21 3.22", "nuclei": [{"nucleus": "²H of atom 179", "is": "an H on metal", "neighbours_(and_how_many_O_each_metal_has)": "Ga at 1.57 Å (3 O); nearest O at 2.71 and 2.86 Å", "C_Q_MHz": {"r²SCAN": 0.071, "LAK": 0.075, "HSE06": 0.071}, "η": {"r²SCAN": 0.14, "LAK": 0.14, "HSE06": 0.15}}, {"nucleus": "¹⁷O of atom 112", "is": "the most changed O within 4 Å", "neighbours_(and_how_many_O_each_metal_has)": "In at 2.04 Å (4 O), In at 2.07 Å (5 O), In at 2.07 Å (5 O)", "from_the_defect_Å": 2.55, "in_the_perfect_film": "In at 2.13 Å (5 O), In at 2.16 Å (6 O), In at 2.22 Å (5 O), In at 2.31 Å (6 O)", "moved_from_there_Å": 0.54, "in_the_perfect_film_in_r²SCAN": {"C_Q_MHz": 2.76, "η": 0.27}, "C_Q_MHz": {"r²SCAN": 6.83, "LAK": 6.37, "HSE06": 7.08}, "η": {"r²SCAN": 0.4, "LAK": 0.4, "HSE06": 0.41}}, {"nucleus": "⁷¹Ga of atom 60", "is": "the nearest metal to an H on metal", "neighbours": "O at 1.85, 1.86 and 1.92 Å; H at 1.57 Å; nearest metal In at 3.15 Å", "from_the_defect_Å": 1.57, "in_the_perfect_film": "O at 1.82, 1.85, 1.85 and 1.93 Å; nearest metal In at 3.16 Å", "moved_from_there_Å": 0.08, "in_the_perfect_film_in_r²SCAN": {"C_Q_MHz": 17.0, "η": 0.92}, "C_Q_MHz": {"r²SCAN": -19.7, "LAK": -19.4, "HSE06": -20.1}, "η": {"r²SCAN": 0.82, "LAK": 0.84, "HSE06": 0.85}}], "other_atoms_within_4_Å": {"columns": "the atom (and its neighbours), its distance from the defect in Å, C_Q in MHz in the perfect film in r²SCAN, the same here in r²SCAN, LAK and HSE06, and η here in r²SCAN", "rows": ["In 40 (4 O, was 5 O) 2.48 -195 244 243 258 0.81", "O 75 (In2Ga, was In3Ga) 2.60 -2.76 4.19 3.93 4.36 0.35", "In 3 (4 O, was 5 O) 2.63 -118 -338 -335 -358 0.70", "O 131 (In2Ga2) 2.90 -3.24 -3.07 -2.95 -3.14 0.14", "O 88 (In3Ga) 2.93 4.86 4.85 4.53 5.10 0.47", "Ga 71 (4 O) 2.95 11.2 -9.4 -9.5 -9.9 0.98", "O 165 (In2Ga) 2.96 -3.26 3.73 3.47 3.93 0.87", "O 93 (InGa2) 3.01 4.89 5.13 4.77 5.37 0.09", "O 86 (In4) 3.16 -3.23 -3.91 -3.60 -4.13 0.51", "O 162 (In3, was In4) 3.36 -2.44 3.41 -3.11 3.70 0.99", "O 160 (In2Ga) 3.38 5.56 5.29 4.95 5.48 0.42", "O 74 (In2Ga) 3.39 4.59 4.56 4.17 4.83 0.02", "O 140 (In3) 3.48 4.83 5.47 5.08 5.75 0.54", "In 37 (5 O, was 6 O) 3.64 223 287 283 302 0.91", "In 23 (6 O) 3.66 121 -96 -95 -103 0.74", "In 50 (5 O) 3.75 381 328 325 346 0.91", "Ga 59 (4 O) 3.77 10.8 12.1 12.0 12.5 0.74", "In 22 (7 O) 3.97 -132 -117 -118 -122 0.60"]}, "run_times": ["r²SCAN ground state, with core levels and field gradients, in VASP, 2 runs (180 atoms): 660 to 909 s each on 16 vCPUs (AMD EPYC, Intel Xeon).", "LAK ground state, with core levels and field gradients, in VASP (180 atoms): 1,835 s on 16 vCPUs (Intel Xeon).", "HSE06 ground state, with core levels and field gradients, in VASP (180 atoms): 4,890 s on 16 vCPUs (Intel Xeon)."]}